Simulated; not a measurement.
{"formula": "La2Rh2Sb", "space_group": "Immm", "property": "plasma frequency and Fermi velocity", "method": {"name": "r²SCAN", "program": "The DFT code and BoltzTraP2 26.3.1", "known_error": "In our tests on 28 metals, its plasma frequencies missed the measured ones by 13% in the median and were mostly too high, most of all in the magnets Fe and FeSn, at 1.7 and 2.6 times the measured."}, "notes": ["BoltzTraP2 interpolated the bands from 1976 irreducible k-points. The sums over the Fermi surface are at 300 K, without spin–orbit coupling. The plasma frequency is Drude's, unscreened. All electrons are taken to have one mean free path λ, which isn't calculated. Correlations that make electrons heavier are left out."], "structure": {"cell": {"a": 4.604, "b": 5.921, "c": 8.546}, "sites": [["La", "4i", 0, 0, 0.2941], ["Rh", "4g", 0, 0.2665, 0], ["Sb", "2b", 0, 0.5, 0.5]], "relaxed_in": "r²SCAN", "starting_structure": "a calculated one from the Alexandria database"}, "values": {"plasma_frequency_eV": 3.23, "rms_fermi_velocity_1e5_m_per_s": 4.5, "resistivity_times_mean_free_path_1e-16_ohm_m2": 22.7, "lowest_plasma_frequency_eV": 2.11, "highest_plasma_frequency_eV": 4.54, "resistivity_times_mean_free_path_along_best_axis_1e-16_ohm_m2": 12.6, "resistivity_times_mean_free_path_along_worst_axis_1e-16_ohm_m2": 41.8}, "ground_state": {"method": "r²SCAN", "program": "dft", "energy_above_hull_meV_per_atom": 68, "magnetic_order": "none"}, "notes_on_the_results": {"notes": ["The plasma frequency is 4.54 eV along a, 2.48 along b and 2.11 along c, with a root mean square of 3.23. On their own k-mesh, these sums have 0.46 states per eV and atom at the Fermi level.", "The resistivity times λ is 12.6 × 10⁻¹⁶ Ω m² along a, 34.7 along b and 41.8 along c, with a harmonic mean of 22.7."]}, "run_times": {"this_property": ["r²SCAN single point with band energies, 2 runs (5 atoms, 576 k-points): 16 s (bands at 110 k-points) and 22 s (bands at 283 k-points) on 4 vCPUs (AMD EPYC).", "r²SCAN single point with band energies, 5 runs (5 atoms, 576 k-points): from 10 s (bands at 320 k-points) to 18 s (bands at 1,976 k-points) on 16 vCPUs (AMD EPYC), summing to 63 s.", "BoltzTraP2, band interpolation and Boltzmann transport, 4 runs (5 atoms, 3 bands): from 4 s (110 irreducible k-points) to 27 s (1,976 irreducible k-points) on 4 vCPUs (AMD EPYC), summing to 42 s.", "Together these used 22 vCPU-minutes."]}}